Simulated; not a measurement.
{"formula": "KTl2Ni2F7", "space_group": "I4/mmm", "property": "altermagnetism and spin splitting", "method": {"name": "r²SCAN+U (U = 2.4 eV on Ni)", "program": "dft", "known_error": "Its classing of a given order agreed with a second analysis for all 137 antiferromagnets in our tests, so it is as sure as the calculated order and structure."}, "notes": ["The values leave out spin–orbit coupling.", "The remaining notes are on the crystal's structure and ground state.", "In our tests on five chlorides and bromides, the gap in r²SCAN with a U was up to 1.5 eV too narrow. We have tested no fluoride, whose gap may be several eV too narrow.", "With spin–orbit coupling a gap in r²SCAN+U is usually too narrow, so it needn't be nearer the real one than the gap without.", "r²SCAN+U can choose the wrong magnetic order, or give one to a crystal that really has none."], "values": {"is_altermagnet": false, "largest_spin_moment_within_a_sphere_μB": 1.73}, "structure": {"cell": {"a": 4.029, "c": 22.111}, "sites": [["K", "2a", 0, 0, 0], ["Tl", "4e", 0, 0, 0.1849], ["Ni", "4e", 0, 0, 0.4093], ["F", "2b", 0, 0, 0.5], ["F", "4e", 0, 0, 0.3196], ["F", "8g", 0, 0.5, 0.0897]], "relaxed_in": "r²SCAN+U (U = 2.4 eV on Ni)", "starting_structure": "a calculated one from the Alexandria database"}, "ground_state": {"method": "r²SCAN+U", "program": "dft", "energy_above_hull_meV_per_atom": 0, "magnetic_order": "antiferromagnetic"}, "notes_on_the_results": {"notes": ["In the calculated order, spins are opposed in all of the Ni–Ni pairs at 4.01 Å and in all at 4.03 Å. The real crystal's pattern can be another.", "It isn't an altermagnet, since a translation takes one spin's atoms to the other's, which makes the two spins' bands the same at every k-point. None of the orders that were searched is one."]}}